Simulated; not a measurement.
{"material": "A free film of layered hexagonal (P6₃/mmc) AlN with (0001) faces, 4 layers of cations thick, at its crystal's own lattice, bare", "series": ["A free film of layered hexagonal (P6₃/mmc) AlN with (0001) faces, at its crystal's own lattice, bare. What changes is the thickness.", "A free film of a compound in the phase layered hexagonal (P6₃/mmc) with (0001) faces, 4 layers of cations thick, at its crystal's own lattice, bare. What changes is the compound."], "method": "Plane-wave PAW DFT in VASP 6.6.1, with static nuclei and a 600 eV cutoff, on a neutral periodic film of Al4N4 with 14 Å of vacuum and a dipole correction. It was cut from the crystal's r²SCAN+rVV10 structure (indexed on a cell of 3.288, 3.288 and 4.123 Å at 90.0°, 90.0° and 120.0°), with a face of 3.288 × 3.288 Å at 60.0°. Energies are on a 5×5 k-mesh. Levels are on a 4×4 one with Γ, which can miss a band's edge, and so are HSE06's energies, as differences from r²SCAN+rVV10's. One-shot HSE06 is HSE06's energy and levels on r²SCAN+rVV10's orbitals, without self-consistency. There is no vibrational energy, substrate or electrode. The learned potential PET-MAD, with an electrostatic term of ours, relaxed 114 arrangements of a face on 1 cut between the layers of cations, with the inside held, and then 10 whole films. With its steps, r²SCAN+rVV10 relaxed 1 structure. No larger cell was searched, and no other phase unless the film fell into it. Every atom was free, with no symmetry. The other functionals' values are single points on that structure and on its crystal's. By our own marks, a film keeps its phase if at most a twentieth of its middle layers' bonds break, as few are new, and as vectors they lie within 0.28 Å of the crystal's on average. A bond that moves by over 1.2 Å counts as broken.", "known_errors": ["r²SCAN+rVV10's bare surface energies, as means over Wulff shapes, against 17 measured on oxides, nearly all by calorimetry on powders: 28% off on average (our mark is 25%), and 7 are too large in size; the changes between them are 79% off (mark 50%), and 37 of 49 go the right way. This missed our marks. The measurements disagree too: monoclinic ZrO2 has 3.45 J/m² by its heat of solution (Radha et al., 2009), and 1.93 by that of adsorbing water (Drazin and Castro, 2015).", "r²SCAN+rVV10's shifts of the outer atoms, against 18 from diffraction on TiO2, Al2O3, MgO and ZnO: 64% off on average (our mark is 40%), and 12 are too large in size; 16 of 18 have the right sign. This missed our marks.", "The crystals' ionisation energies in HSE06, one-shot or self-consistent, against 9 from photoemission on oxides and GaN: 7% off on average (our mark is 10%), and 3 are too large in size; the changes between them are 71% off (mark 50%), and 24 of 27 go the right way. This missed our marks.", "A search with twice the effort, from another seed, found a lower form, by over 0.02 J/m², in 0 of 40 bare films that keep their phase. The largest gain was 0.00 J/m², or 0% of their mean surface energy.", "The records give the forms so found, but a film with no such start may have missed as much.", "In PBEsol, Quantum ESPRESSO's energies for each area differ from VASP's by 1.1% on average, in 82 of our bare films.", "On average over the 39 of our bare AlN films that had both, one-shot HSE06 differs from self-consistent HSE06 by 0.2% in the energy for each area, +0.12 eV (+1.9%) in the ionisation energy and +0.01 eV (+0.3%) in the gap."], "thickness_at_the_crystal's_density_nm": 0.82, "r²SCAN+rVV10_phase": "Of the 10 bonds that its middle has as cut, it has broken 0, and it has made 0 new. As vectors they lie 0.02 Å from the crystal's. The coordination there is 4.7. So it keeps its phase.", "energies": {"about": "The film's energy over that of its crystal, for the area of its two faces, so it's their mean.", "surface_energy_J_per_m2": {"r²SCAN+rVV10": 1.172, "r²SCAN": 0.963, "PBEsol": 0.957, "LDA": 1.115, "one-shot HSE06": 0.887, "HSE06": 0.885, "spread_as_percent_of_the_main_value": 24}, "the_compound's_usual_phase": "wurtzite (P6₃mc)", "the_film's_energy_over_that_phase's_crystal_meV_per_cation": {"r²SCAN+rVV10": 554.4, "r²SCAN": 503.2, "PBEsol": 463.3, "LDA": 503.5, "one-shot HSE06": 486.5, "HSE06": 486.4}, "its_own_crystal's_part_of_that_meV_per_cation": {"r²SCAN+rVV10": 211.8, "r²SCAN": 221.8, "PBEsol": 183.6, "LDA": 177.8, "one-shot HSE06": 227.3, "HSE06": 227.8}}, "r²SCAN+rVV10_stress": {"about": "The film's stress beyond its crystal's, as the mean of its two faces. It's positive where a face would shrink, and x is along the cell's first axis.", "surface_stress_N_per_m": {"xx": 4.55, "yy": 4.55, "xy": 0.0}}, "levels_eV": {"the_top's_vacuum_over_the_bottom's": {"r²SCAN+rVV10": 0.0, "r²SCAN": 0.0, "PBEsol": 0.0, "LDA": 0.0, "HSE06": 0.0}, "about_the_edges": "Against the vacuum beside each face. The film's own edges are its last filled and first empty levels, wherever in the film they lie. The crystal's edges are those of the bulk, placed by the mean potential at the middle layers' cations, so they leave out surface states and confinement.", "the_film's_own_edges": {"r²SCAN+rVV10": {"top": {"ionisation_energy": 5.82, "electron_affinity": 1.7}, "bottom": {"ionisation_energy": 5.82, "electron_affinity": 1.7}, "gap": 4.12}, "one-shot HSE06": {"top": {"ionisation_energy": 6.38, "electron_affinity": 1.61}, "bottom": {"ionisation_energy": 6.38, "electron_affinity": 1.61}, "gap": 4.77}, "HSE06": {"top": {"ionisation_energy": 6.27, "electron_affinity": 1.5}, "bottom": {"ionisation_energy": 6.27, "electron_affinity": 1.5}, "gap": 4.77}}, "the_crystal's_edges": {"r²SCAN+rVV10": {"top": {"ionisation_energy": 5.01, "electron_affinity": 0.95}, "bottom": {"ionisation_energy": 5.01, "electron_affinity": 0.95}, "gap": 4.06}, "one-shot HSE06": {"top": {"ionisation_energy": 5.57, "electron_affinity": 0.82}, "bottom": {"ionisation_energy": 5.57, "electron_affinity": 0.82}, "gap": 4.74}, "HSE06": {"top": {"ionisation_energy": 5.45, "electron_affinity": 0.65}, "bottom": {"ionisation_energy": 5.45, "electron_affinity": 0.65}, "gap": 4.8}}}, "r²SCAN+rVV10_structure": {"about": "Coordinations are Hoppe's effective ones, with their weighted bond lengths. An anion's charge is Bader's, with its hydrogens'. A face's anions are those down to 1.2 Å under its outer layer of cations.", "space_group_within_0.05_A": "P-3m1", "its_cut_leaves_two_like_faces": true, "the_crystal": {"coordination": 4.7, "bond_A": 1.943, "bader_charge_e": 2.45, "anions": ["2 N on 5 cations at 1.96 Å, -2.45 e"]}, "layers_of_cations_from_the_top": {"coordination": [3.9, 4.7, 4.7, 3.9], "bond_A": [1.922, 1.945, 1.945, 1.922], "bader_charge_e": [2.41, 2.45, 2.45, 2.41]}, "spacings_between_them_A": [2.0, 2.083, 2.0], "their_changes_from_the_crystal's_percent": [-3.0, 1.1, -3.0], "each_face's_anions_and_any_foreign_ones_inside": {"top": ["1 N on 4 cations at 1.95 Å, -2.40 e"], "bottom": ["1 N on 4 cations at 1.95 Å, -2.40 e"]}, "cell_A": [[3.288, 0.0, 0.0], [1.644, 2.848, 0.0], [0.0, 0.0, 20.3]], "fractional_positions": {"N": "0.3320 0.3329 0.6544; 0.6654 0.6662 0.5504; 0.3321 0.3328 0.4496; 0.6654 0.6661 0.3456", "Al": "0.6654 0.6662 0.6498; 0.3321 0.3329 0.5513; 0.6654 0.6662 0.4487; 0.3320 0.3328 0.3502"}}, "run_times": ["a crystal's r²SCAN+rVV10 relaxation in VASP, with steps from PET-MAD, 2 runs (4 atoms): 147 to 162 s each on 8 vCPUs (AMD EPYC).", "a search of the faces with the learned potential PET-MAD, 2 runs (8 atoms): 54 to 69 s each on 16 vCPUs (Intel Xeon).", "a film's r²SCAN+rVV10 relaxation in VASP, with steps from PET-MAD (8 atoms): 248 s on 8 vCPUs (AMD EPYC).", "a film's single points in VASP, in r²SCAN+rVV10, r²SCAN, PBEsol and the LDA, with Bader's charges by critic2 (8 atoms): 322 s on 8 vCPUs (AMD EPYC).", "a film's one-shot HSE06 single point in VASP, after one in r²SCAN+rVV10 (8 atoms): 116 s on 8 vCPUs (AMD EPYC).", "a film's HSE06 single point in VASP, after one in r²SCAN+rVV10 (8 atoms): 263 s on 8 vCPUs (AMD EPYC).", "a crystal's single points in VASP, in r²SCAN+rVV10, r²SCAN, PBEsol and the LDA, with Bader's charges by critic2, 3 runs (4 atoms): 115 to 229 s each on 8 vCPUs (AMD EPYC).", "a crystal's one-shot HSE06 single point in VASP, after one in r²SCAN+rVV10, 3 runs (4 atoms): 44 to 73 s each on 8 vCPUs (AMD EPYC).", "a crystal's HSE06 single point in VASP, after one in r²SCAN+rVV10, 2 runs (4 atoms): 119 to 232 s each on 16 vCPUs (AMD EPYC, Intel Xeon).", "a crystal's HSE06 single point in VASP, after one in r²SCAN+rVV10 (4 atoms): 219 s on 32 vCPUs (AMD EPYC)."]}